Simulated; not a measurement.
{"formula": "HfO2", "space_group": "P2_1/c", "property": "a dopant's or impurity's charge states, levels and formation energy", "of": {"defect": "Er on Hf's site"}, "series": ["Guests on Hf's site in HfO2 (P2_1/c)", "Er on Hf's site in different crystals"], "results": {"r²SCAN": {"method": {"name": "r²SCAN supercell at one k-point, searched from several starting structures in PBEsol, corrected for its size, and set against HSE06's band edges, with the energies of the states that are stable or nearly so from a larger supercell of 144 atoms, with the 4f electrons of Er held in the core, as many as Er³⁺ has", "program": "VASP 6.6.1 for the supercells and the alignment of the band edges, and our DFT code for the host's permittivities, gap in HSE06 and competing phases, with our own scripts for the search, the relaxations and the size correction", "known_error": "As it's run here, 23 levels of single acceptors were 0.20 eV from measured ones on average, or 48% of their mean depth, and mostly too deep. It gave no value for 1 more, which may be the harder ones. The tests of the method as it's run here weren't blind: the calculation, and our rules for which values count, were refined after results on those cases had been seen, though nothing was fitted to them. With earlier builds and no larger supercell, a blind test missed our pass mark on 15 acceptors, whose depths were 0.20 eV from measured ones on average (75% of the mean depth), and mostly too large. Any level at which the 4f shell of Er gains or loses an electron is missing, and so is any charge that needs one. Localised holes have come out as much as 0.8 eV too deep, which for Zn in Ga₂O₃ was 108% of the measured depth. Formation energies were checked only for 8 interstitial 3d metals in Si, and were 0.43 eV (16%) from measured ones on average, and mostly too low.", "formation_energies": "They are VASP's, all raised by 0.24 eV, which is our DFT code's difference from it on single points at a charge of −1, each with its own elements. That is because VASP's PAW files here are lighter."}, "values": {"host_band_gap_in_HSE06_eV": 5.68, "stable_charges": [1, 0, -1], "transition_levels": [{"charges": "+1/0", "above_valence_band_eV": null, "below_conduction_band_eV": null}, {"charges": "0/-1", "rests_on": "the carrier's orbital in the distorted cell without it, which avoids self-interaction", "above_valence_band_eV": 0.77, "below_conduction_band_eV": 4.91, "kind": "hole localised at the defect"}], "formation_energy_with_fermi_level_at_valence_band_top_eV": {"+1": 1.39, "0": 1.87, "-1": 2.64}, "formation_energy_with_fermi_level_in_mid_gap_eV": -0.2, "growth_for_these_energies": {"favours_the_defect": "most", "chemical_potentials_from_elements_at_0_K_eV": {"Er": -8.1, "Hf": -9.21}, "in_equilibrium_with": ["O₂ gas at 1000 K and 1 bar", "solid Er₄Hf₃O₁₂ (structure by analogy)"]}, "unpaired_electrons_outside_4f_shells": {"+1": 0, "0": 1, "-1": 0}, "capture_of_a_carrier": {"charge_before": 0, "captures": "electron", "zero_phonon_line_eV": 4.91, "relaxation_energy_eV": 1.05, "mean_phonon_energy_meV": 48, "huang_rhys_factor": 21.8, "classical_barrier_to_nonradiative_capture_eV": 3.53, "emission_peak_if_radiative_eV": 3.86, "emission_width_at_300_K_eV": 0.62}, "further_charges_may_be_stable": true}, "bader_charges": {"method": "Bader's partition of r²SCAN's density in our DFT code, on VASP's structures and spins, in units of e. They are usually much smaller than formal charges.", "by_the_cell's_charge": {"+1": {"guest": 2.19, "atom_that_it_replaces": 2.73, "nearest_neighbours": [{"element": "O", "count": 7, "mean_charge": -1.2, "in_the_perfect_crystal": -1.37}]}, "−1": {"guest": 2.2, "atom_that_it_replaces": 2.73, "nearest_neighbours": [{"element": "O", "count": 7, "mean_charge": -1.37, "in_the_perfect_crystal": -1.37}]}}}, "second_code": {"method": "Our DFT code repeated the stable states in r²SCAN as single points on VASP's structures and spins, with its own PAW files and its own energies of the elements. It then searched each for a lower electronic state, with the spin free and the atoms held. The structures, the band edges, any change in a larger supercell and any hydrogen-like estimate are taken from the first calculation, so those aren't checked. For a localised carrier only the closed shell at its structure was repeated, since its energy is taken from that.", "levels_above_valence_band": {"(0/−1)": {"VASP_eV": 0.77, "dft_eV": 0.79, "difference_as_percent_of_the_gap": 0.2}}, "formation_energy_from_the_elements_in_mid_gap": {"VASP_eV": 0.67, "dft_eV": 0.91, "difference_as_percent": 36.5}, "search_by_charge": {"+1": "It found no state more than 0.05 eV lower.", "−1": "It found no state more than 0.05 eV lower."}}}, "HSE06": {"method": {"name": "HSE06 supercell at one k-point, with the atoms relaxed from where r²SCAN left them after a search in PBEsol, and corrected for its size, with r²SCAN's changes of energy in a larger supercell of 144 atoms, with the 4f electrons of Er held in the core, as many as Er³⁺ has", "program": "Our DFT code, after the semilocal runs in VASP 6.6.1, with our own scripts for the search, the relaxations and the size correction", "known_error": "As it's run here, 22 levels of single acceptors were 0.12 eV from measured ones on average, or 29% of their mean depth. It gave no value for 2 more, which may be the harder ones. The tests of the method as it's run here weren't blind: the calculation, and our rules for which values count, were refined after results on those cases had been seen, though nothing was fitted to them. Any level at which the 4f shell of Er gains or loses an electron is missing, and so is any charge that needs one. It usually binds a localised hole less deeply than the study in r²SCAN does."}, "values": {"host_band_gap_eV": 5.72, "stable_charges": [1, -1], "transition_levels": [{"charges": "+1/-1", "above_valence_band_eV": 0.81, "below_conduction_band_eV": 4.91}], "further_charges_may_be_stable": true}}, "DD-RSH-CAM": {"method": {"name": "DD-RSH-CAM supercell at one k-point, with the atoms relaxed from where r²SCAN left them after a search in PBEsol, and corrected for its size, with r²SCAN's changes of energy in a larger supercell of 144 atoms, with the 4f electrons of Er held in the core, as many as Er³⁺ has", "program": "Our DFT code, after the semilocal runs in VASP 6.6.1, with our own scripts for the search, the relaxations and the size correction", "known_error": "As it's run here, 20 levels of single acceptors were 0.53 eV from measured ones on average, or 122% of their mean depth, and mostly too deep. We count that as a miss. It gave no value for 4 more, which may be the harder ones. The tests of the method as it's run here weren't blind: the calculation, and our rules for which values count, were refined after results on those cases had been seen, though nothing was fitted to them. Any level at which the 4f shell of Er gains or loses an electron is missing, and so is any charge that needs one. Localised holes have come out over 1 eV too deep, which for Li in MgO is over 150% of the measured depth."}, "values": {"host_band_gap_eV": 6.84, "stable_charges": [1, -1], "transition_levels": [{"charges": "+1/-1", "above_valence_band_eV": 1.54, "below_conduction_band_eV": 5.3}], "further_charges_may_be_stable": true}}}, "formation_energy_from_the_elements_in_mid_gap": {"about": "The guest comes from its element at 0 K, and any atom that it replaces returns to its own, so no compound limits their chemical potentials. The Fermi level is in the middle of HSE06's gap, and each method has its own lowest charge there. The elements have r²SCAN's structures and magnetic orders in each method, but for weak moments and moves worth under 0.05 eV, and any change that r²SCAN found in a larger supercell is added in each. Unless it's noted otherwise, the r²SCAN and rev-vdW-DF2 values are VASP's, shifted by our DFT code's difference from it on single points in r²SCAN. The HSE06 value comes from the same code and supercells as its levels, with no dispersion forces. The rev-vdW-DF2 value comes from single points in VASP on r²SCAN's structures and spins, at each charge within 0.5 eV of the lowest in r²SCAN. HSE06's and rev-vdW-DF2's formation energies haven't been checked against measurements. HSE06's value rests on elemental Hf, and a hybrid is poorly suited to a metal with partly filled d bands. The shift of VASP's values is 0.24 eV upwards. The 4f electrons of Er are held in the core, in the metal too, which may move all these values alike by some tenths of an eV.", "r²SCAN": {"program": "VASP, shifted towards our DFT code", "charge": -1, "energy_eV": 0.91}, "HSE06": {"program": "our DFT code", "charge": -1, "energy_eV": 1.04, "by_charge_with_fermi_level_at_valence_band_top_eV": {"+1": 2.27, "−1": 3.9}}, "rev-vdW-DF2": {"program": "VASP, shifted towards our DFT code", "charge": -1, "energy_eV": 0.87}, "agreement": {"on_the_sign": "they agree", "spread_eV": 0.17, "spread_as_percent_of_the_mean_size": 18}}, "explaining_quantities": {"about": "These are for the first supercell, and the charges that came out stable, except those whose energy is only an estimate. Each functional relaxes from the last one's structure, and stops once it's predicted to gain under 8 meV more (16 in r²SCAN, after its first step), so distances may be a few hundredths of an Å off its own minimum, or still the last one's. One k-point can split bonds that should be equal, by as much as 6% for a soft centre in a narrow gap, and so a splitting of that size doesn't show a real distortion. A guest's move off its site may be false too. Orbitals are Kohn–Sham ones at the supercell's one k-point, which misses the band edges, and count from that functional's own valence-band top with no correction for the cell's charge, so they aren't transition levels. The nearest atoms needn't all be bonded.", "host_band_edges_on_r²SCAN's_structure_with_the_mean_potentials_aligned": {"r²SCAN": {"valence_band_top_eV": 0.0, "conduction_band_bottom_eV": 4.55}, "HSE06": {"valence_band_top_eV": -0.7, "conduction_band_bottom_eV": 4.98}}, "host_static_permittivity_in_r²SCAN_principal_values": [14.6, 18.2, 20.1], "r²SCAN": {"moments_and_shares": "within VASP's atomic spheres", "nearest_atoms_of_the_replaced_atom_Å": {"O": [2.04, 2.05, 2.13, 2.14, 2.24, 2.25]}, "by_charge": {"+1": {"no_atom_moved_in_this_functional": true, "nearest_atoms_Å": {"O": [2.15, 2.2, 2.21, 2.28, 2.28, 2.33]}, "guest_off_its_site_Å": 0.2, "largest_move_of_a_host_atom_Å": 0.99, "the_cell's_moment_μB": 0, "highest_filled_orbital": {"eV": -0.06, "percent_on_the_guest": 1}, "lowest_empty_orbital": {"eV": 3.43, "percent_on_the_guest": 0}}, "0": {"nearest_atoms_Å": {"O": [2.14, 2.2, 2.24, 2.25, 2.25, 2.27, 2.34]}, "guest_off_its_site_Å": 0.11, "largest_move_of_a_host_atom_Å": 0.14, "percent_of_the_trapped_carrier_on_the_guest": 2}, "-1": {"no_atom_moved_in_this_functional": true, "nearest_atoms_Å": {"O": [2.15, 2.15, 2.23, 2.25, 2.28, 2.32, 2.34]}, "guest_off_its_site_Å": 0.03, "largest_move_of_a_host_atom_Å": 0.12, "the_cell's_moment_μB": 0, "highest_filled_orbital": {"eV": -0.03, "percent_on_the_guest": 0}, "lowest_empty_orbital": {"eV": 4.86, "percent_on_the_guest": 0}}}}, "HSE06": {"moments_and_shares": "Hirshfeld's and Voronoi's, in our DFT code", "nearest_atoms_of_the_replaced_atom_Å": {"O": [2.04, 2.05, 2.13, 2.14, 2.24, 2.25]}, "by_charge": {"+1": {"nearest_atoms_Å": {"O": [2.17, 2.22, 2.22, 2.28, 2.3, 2.32]}, "guest_off_its_site_Å": 0.18, "largest_move_of_a_host_atom_Å": 1.04, "the_cell's_moment_μB": 0, "highest_filled_orbital": {"eV": -0.04, "percent_on_the_guest": 0}, "lowest_empty_orbital": {"eV": 5.32, "percent_on_the_guest": 1}}, "-1": {"nearest_atoms_Å": {"O": [2.24, 2.27, 2.29, 2.32, 2.34]}, "guest_off_its_site_Å": 0.03, "largest_move_of_a_host_atom_Å": 0.13, "the_cell's_moment_μB": 0, "highest_filled_orbital": {"eV": -0.03, "percent_on_the_guest": 0}, "lowest_empty_orbital": {"eV": 6.03, "percent_on_the_guest": 0}}}}, "DD-RSH-CAM": {"moments_and_shares": "Hirshfeld's and Voronoi's, in our DFT code", "nearest_atoms_of_the_replaced_atom_Å": {"O": [2.05, 2.05, 2.13, 2.14, 2.15, 2.24, 2.25]}, "by_charge": {"+1": {"nearest_atoms_Å": {"O": [2.22, 2.22, 2.28, 2.3, 2.32]}, "guest_off_its_site_Å": 0.19, "largest_move_of_a_host_atom_Å": 1.06, "the_cell's_moment_μB": 0, "highest_filled_orbital": {"eV": -0.03, "percent_on_the_guest": 0}, "lowest_empty_orbital": {"eV": 6.67, "percent_on_the_guest": 1}}, "-1": {"nearest_atoms_Å": {"O": [2.17, 2.17, 2.24, 2.27, 2.29, 2.33, 2.35]}, "guest_off_its_site_Å": 0.04, "largest_move_of_a_host_atom_Å": 0.14, "the_cell's_moment_μB": 0, "highest_filled_orbital": {"eV": -0.04, "percent_on_the_guest": 0}, "lowest_empty_orbital": {"eV": 7.14, "percent_on_the_guest": 0}}}}}, "structure": {"host": {"relaxed_in": "r²SCAN", "relaxed_by": "our DFT code", "cell": {"a": 5.113, "b": 5.182, "c": 5.295, "beta": 99.47}, "sites": [["Hf", "4e", 0.2237, 0.0419, 0.2917], ["O", "4e", 0.052, 0.7423, 0.5215], ["O", "4e", 0.4299, 0.1661, 0.6561]], "starting_structure": "a measured one from the Crystallography Open Database"}, "defect_in_r²SCAN": {"supercell_vectors_Å": [[5.978, -5.182, -5.23], [5.978, 5.182, -5.23], [3.385, 0.0, 10.441]], "the_16_nearest_atoms_from_the_guest_by_charge_Å": {"+1": [["O", -0.64, -1.41, -1.48], ["O", 1.93, -0.91, 0.33], ["O", -1.08, -1.44, 1.28], ["O", 1.21, 1.82, 0.28], ["O", -0.93, 1.25, -1.66], ["O", -1.53, 1.3, 1.1], ["O", 1.13, 1.19, 1.66], ["Hf", -2.17, -2.46, -0.41], ["Hf", 2.68, -0.3, 2.17], ["Hf", -2.62, -0.29, 2.25], ["Hf", -2.09, 2.76, -0.39], ["Hf", -1.69, -0.28, -3.05], ["O", -3.35, -0.98, 0.38], ["Hf", -0.42, 2.41, 2.61], ["O", 1.34, -1.64, 2.92], ["Hf", 0.43, 2.41, -2.73]], "0": [["O", 1.89, -0.98, 0.26], ["O", -0.66, -1.48, -1.49], ["O", 1.31, 1.66, -0.75], ["O", -1.1, -1.54, 1.22], ["O", 0.83, 0.78, 1.94], ["O", -1.59, 1.26, 1.01], ["O", -1.09, 1.17, -1.7], ["Hf", 2.52, -0.33, 2.15], ["Hf", -2.19, -2.52, -0.45], ["Hf", -2.61, -0.33, 2.15], ["Hf", -0.38, 2.24, 2.6], ["Hf", -2.16, 2.67, -0.44], ["O", -3.34, -0.97, 0.24], ["Hf", -1.73, -0.35, -3.05], ["Hf", 0.46, 2.29, -2.68], ["O", 1.35, -1.86, 2.86]], "-1": [["O", 1.83, -1.09, 0.33], ["O", 1.2, 1.62, -0.74], ["O", -0.7, -1.51, -1.47], ["O", 0.78, 0.7, 2.0], ["O", -1.63, 1.2, 1.04], ["O", -1.14, -1.59, 1.24], ["O", -1.18, 1.11, -1.69], ["Hf", 2.46, -0.41, 2.18], ["Hf", 0.45, 2.19, -2.59], ["Hf", -2.23, -2.57, -0.43], ["Hf", -0.43, 2.18, 2.63], ["Hf", -2.2, 2.61, -0.42], ["Hf", -2.64, -0.39, 2.18], ["Hf", -1.78, -0.41, -3.04], ["O", -3.39, -1.04, 0.27], ["O", 2.15, -1.91, -2.32]]}}}, "notes": {"on all the methods": ["Charges from +1 to −1 were calculated, in a supercell of 72 atoms whose images lie 9.5 Å apart. There, at one mean-value k-point, away from Γ, VASP relaxed 61 defect structures with PBEsol, and then, with r²SCAN, the best at each charge that the defect held. A relaxation stops, often at its first step in the second functional, once it is predicted to gain under 4 meV more in the first or 8 meV in the second (16 after its first step), and that gain is counted. One that runs out of steps may have up to 50 meV left. The size correction (after Kumagai and Oba) uses a static permittivity of 15 to 20 by axis. Of the structures in PBEsol, 16 began from random distortions, at charges of +1 and −1, and eleven of these came to no usable end. Where PBEsol left other forms near the best there, the lowest few were relaxed in r²SCAN too. Last, at +1, 16 in PBEsol began with two of the host's O atoms joined. That stage found no clearly lower state that is counted. Since the first supercell's size can decide between close structures, one more of them, at a charge of +1, was relaxed in r²SCAN in a larger one too. No clearly lower state came of that.", "The 4f electrons of Er are held in the core, so any band edge, level or trapping that they would bring is left out.", "The search didn't go past a charge of +1, at which two O are bonded to each other. Such a state can often take a further hole, so a higher charge may be stable.", "This Er has no valence electron left to give once the defect's charge is −1, so at +1 the further holes are on the host's atoms.", "Only the nearest neighbours are listed, so longer bonds may be left out.", "Every value leaves out spin–orbit coupling, which in r²SCAN hardly changes the host's gap.", "The host was relaxed with its symmetry kept. On a coarser k-mesh that both codes took, VASP's gap with the supercell's PAW files differs from our DFT code's in HSE06 by −0.087 eV (−1.5%), and in DD-RSH-CAM by −0.165 eV (−2.4%). The conduction-band bottom is set by our DFT code's gap, so depths below it from VASP's cells would change by as much against VASP's own.", "DD-RSH-CAM's share of exact exchange comes from the electronic permittivity in r²SCAN, and wasn't made self-consistent. Fitted to the screening in the random-phase approximation on r²SCAN's bands, its inverse range is 1.51 Å⁻¹.", "The search can still miss a lower structure. In 91 settled defects of a random sample, twelve further random starting structures at each charge that they held lowered the least energy at some Fermi level by over 0.1 eV in 11, in r²SCAN's first supercell. The median of those falls was 0.4 eV (17% of the gap), and the largest 1.9 eV. Counting unstable charges too, 27 of 424 states fell by over 0.1 eV. This record's values include no such further random structures.", "To scale any error here, 0.1 eV is 1.8% of this crystal's gap in HSE06. The tests and other runs of ours that the methods' notes cite mostly used earlier builds of the programs."], "on r²SCAN": ["Aligned by the mean electrostatic potential, HSE06's valence-band top lies 0.70 eV below r²SCAN's, and its conduction-band bottom 0.43 eV above r²SCAN's, whose gap is 4.55 eV with the supercell's settings. Unless it is said below, a deep level stays put while those edges move, so its depth changes by that edge's shift.", "With r²SCAN, VASP also relaxed the states that are stable or nearly so in a larger supercell, of 144 atoms whose images lie 12.4 Å apart, and corrected them likewise. That changed their energies by +0.06 eV at +1, 0.00 eV at 0 with the hole trapped and −0.01 eV at −1. The results include those changes, while the structures and the relaxation that follows a capture are the first cell's. Any other charge takes the change of the nearest one that was repeated without a trapped carrier. Counting from the valence-band top, the first cell alone gave (+1/0) unsettled at 0.54 eV; (0/−1) at 0.77 eV.", "The level (+1/0) isn't settled, since if the localised hole comes out too deep, it comes out too near the valence band. The crossing (+1/−1) doesn't depend on that, and lies 0.63 eV above the valence-band top. At the level (0/−1) the hole is localised on a single O (one with 1 Er and 2 Hf neighbours). Its energy is taken from the orbital that it empties, in the distorted cell with that orbital filled, since r²SCAN would spread it out, and moves with the valence-band top from r²SCAN to HSE06.", "At a charge of −1, it has 7 O at 2.15 to 2.34 Å, where Hf had 7 O at 2.04 to 2.25 Å. At a charge of +1, it has 7 O at 2.15 to 2.33 Å, where Hf had 7 O at 2.04 to 2.25 Å, and one O atom has moved 1.0 Å off its site, and two O have formed a bond of 1.51 Å. At a charge of 0 the defect has the localised hole. 67% of its orbital is on one O, with 14% in all on two more O nearby. The first O's 2 bonds to Hf, of 1.99 to 2.08 Å, lengthen by 0.11 Å, and its bond to Er, of 2.15 Å, lengthens by 0.09 Å.", "At a charge of 0 the defect can capture an electron from the conduction-band bottom, which frees 4.91 eV. The atoms then move, by 2.8 amu^½ Å in mass-weighted distance, and give 1.05 eV to phonons, so the emission peaks at 3.86 eV. Of that relaxation, 0.34 eV is the correction for the cell's size, mostly for the ions' polarisation beyond it. The motion and its forces are only those within the cell. By the forces that set off that motion, the phonons' mean energy is 48 meV, and so the Huang–Rhys factor is 22. That makes the band 0.53 eV wide at half its height in the cold, and 0.62 eV at 300 K. The two states' parabolas cross 3.5 eV up, which is the classical barrier to capture without light. Any error in HSE06's gap passes into these energies. Stiff modes rule the phonons' mean energy, so the Huang–Rhys factor is a lower bound. This isn't the light of a transition within Er's own d or f shells, which wasn't calculated. In our tests of an earlier version of this method in GaN, emission peaks were 0.15 to 0.9 eV too low, or 4 to 26% of its gap.", "By this method a hole also traps itself in the perfect crystal, by 0.40 eV, so no more than the rest of its depth binds it to the defect.", "These numbers aren't settled, and are only for information. Counted from the valence-band top, the runs put the level (+1/0) at 0.48 eV.", "O₂ is taken as no richer than at 1000 K and 1 bar, and all else is at 0 K. With the Fermi level less than 3.04 eV below the conduction-band bottom its energy is below zero, so it would form until it had pushed the Fermi level back.", "The charge 0 is stable by only 0.15 eV, which is within this method's error, so it may not be stable at all. HSE06 often makes so wide a gap too narrow, by a few tenths of an eV or, in the widest, by over 2 eV, so levels may lie further from one edge or both than is given, and one just inside the true gap may be missed. The edges' error also passes into the formation energies of charged states, and of those with a shallow or localised carrier.", "The chemical potentials rest on energies at 0 K in r²SCAN, by our DFT code, of the elements, the host and any competing phases, each relaxed within its symmetry and searched for lower magnetic states in small cells. Those phases were picked from lists of known and predicted crystals by earlier calculations and learned potentials' estimates, so one may have been missed. Unmeasured cells that seem to be only the host with a little of the guest weren't counted.", "The potentials depend on a compound of which our lists have no measured structure. If it isn't really so stable, the defect would usually cost less.", "In our DFT code's runs too the 4f electrons of Er were held in the core, which can put a potential that is counted from the metal some tenths of an eV off.", "Between the charges +1 and −1 this Er's Bader charge changes by only 0.01 e, so the carriers that make that difference probably lie mostly on the host's atoms."], "on HSE06": ["Our DFT code then relaxed the perfect cell and three of the defect's structures in HSE06, on the same lattice. The perfect cell's atoms hardly moved. The valence-band top and the gap of 5.72 eV are HSE06's by our DFT code for the crystal's own cell, whose atoms were relaxed likewise, but on a k-mesh and with its symmetry kept. That widened the gap by 0.04 eV.", "At each structure's end our DFT code searched for a lower electronic state, with the net spin free. The atoms were held in that search, so it can miss a state that is lower only once they have moved. For the states that count it found none more than 0.03 eV lower.", "With r²SCAN, VASP also relaxed the states that are stable or nearly so in a larger supercell, of 144 atoms whose images lie 12.4 Å apart, and corrected them likewise. That changed their energies by +0.06 eV at +1, 0.00 eV at 0 and −0.01 eV at −1. HSE06 wasn't run in that cell, and its energies at those charges are given the same changes. Any other charge takes the change of the nearest one that was repeated without a trapped carrier. Where its own hole is spread and not trapped, that state takes the change of the one without it.", "As the Fermi level rises through the gap, the defect's charge goes from +1 to −1. (+1/−1) lies 0.81 eV above the valence-band top and 4.91 eV below the conduction-band bottom. It takes more than one electron at once (negative U), and there the charge 0 lies 0.33 eV higher.", "Counting from the valence-band top, the study from r²SCAN's energies, in HSE06's gap of 5.68 eV on r²SCAN's structure, has (+1/0) unsettled at 0.48 eV; (0/−1) at 0.77 eV. That study's energy at a charge of 0 isn't plain r²SCAN's, whose self-interaction tends to spread a carrier. The trapped hole's energy is taken from its orbital, as calculated in the same structure without that carrier.", "The defect's own relaxation in HSE06 gained 0.06 eV at +1, 0.01 eV at 0 and 0.01 eV at −1. With self-interaction taken out, the study in r²SCAN traps a hole 0.77 eV from the valence-band top, at a charge of 0. Methods can differ by half an eV or more on such a carrier, even on one structure.", "The following capture's numbers are only for information, and aren't settled, since one of its two states isn't counted as stable. At a charge of 0 the defect can capture an electron from the conduction-band bottom, which frees 5.24 eV. The atoms then move, by 3.1 amu^½ Å in mass-weighted distance, and give 1.28 eV to phonons, so the emission peaks at 3.96 eV. Of that relaxation, 0.38 eV is the correction for the cell's size, mostly for the ions' polarisation beyond it. The motion and its forces are only those within the cell. By the forces that set off that motion, the phonons' mean energy is 48 meV, and so the Huang–Rhys factor is 26. That makes the band 0.59 eV wide at half its height in the cold, and 0.68 eV at 300 K. The two states' parabolas cross 3.1 eV up, which is the classical barrier to capture without light. Any error in HSE06's gap passes into these energies. This capture is at the level (0/−1), 0.48 eV above the valence-band top and 5.24 eV below the conduction-band bottom. That isn't among the levels above, since the state at a charge of 0 misses being stable by 0.33 eV where it comes nearest.", "HSE06 often makes so wide a gap too narrow, by a few tenths of an eV or, in the widest, by over 2 eV, so levels may lie further from one edge or both than is given, and one just inside the true gap may be missed."], "on DD-RSH-CAM": ["Our DFT code then relaxed the perfect cell and three of the defect's structures in DD-RSH-CAM, on the same lattice. The perfect cell's atoms moved by up to 0.02 Å, which gained 0.04 eV, and the defect's structures were given the same moves beforehand. The valence-band top and the gap of 6.84 eV are DD-RSH-CAM's by our DFT code for the crystal's own cell, whose atoms were relaxed likewise, but on a k-mesh and with its symmetry kept. That widened the gap by 0.09 eV. DD-RSH-CAM's share of exact exchange falls from 100% at short range to 22% at long range, which is the inverse of the crystal's electronic permittivity, and is half way between at 0.3 Å. Where a band edge is made of d levels whose shell isn't full, DD-RSH-CAM's gap can be far too wide: by 1 to 3 eV in the monoxides from MnO to NiO (Liu et al., 2020, J. Phys.: Condens. Matter 32, 015502). In our tests it is 0.7 eV too wide in TiO₂, whose shell is empty, and in LiCoO₂, whose cobalt has no moment, it is 6.5 eV where HSE06 gives 4.2.", "At each structure's end our DFT code searched for a lower electronic state, with the net spin free. The atoms were held in that search, so it can miss a state that is lower only once they have moved. For the states that count it found none more than 0.03 eV lower.", "With r²SCAN, VASP also relaxed the states that are stable or nearly so in a larger supercell, of 144 atoms whose images lie 12.4 Å apart, and corrected them likewise. That changed their energies by +0.06 eV at +1, 0.00 eV at 0 and −0.01 eV at −1. DD-RSH-CAM wasn't run in that cell, and its energies at those charges are given the same changes. Any other charge takes the change of the nearest one that was repeated without a trapped carrier. Where its own hole is spread and not trapped, that state takes the change of the one without it.", "As the Fermi level rises through the gap, the defect's charge goes from +1 to −1. (+1/−1) lies 1.54 eV above the valence-band top and 5.30 eV below the conduction-band bottom. It takes more than one electron at once (negative U), and there the charge 0 lies 0.18 eV higher.", "Counting from the valence-band top, the study from r²SCAN's energies, in HSE06's gap of 5.7 eV, has (+1/0) unsettled at 0.48 eV; (0/−1) at 0.77 eV. That puts (0/−1) 4.91 eV below HSE06's conduction-band bottom. That study's energy at a charge of 0 isn't plain r²SCAN's, whose self-interaction tends to spread a carrier. The trapped hole's energy is taken from its orbital, as calculated in the same structure without that carrier.", "At a charge of −1, it has 7 O at 2.17 to 2.35 Å, where Hf had 7 O at 2.04 to 2.25 Å.", "The defect's own relaxation in DD-RSH-CAM gained 0.08 eV at +1, 0.04 eV at 0 and 0.01 eV at −1. With self-interaction taken out, the study in r²SCAN traps a hole 0.77 eV from the valence-band top, at a charge of 0. Methods can differ by half an eV or more on such a carrier, even on one structure.", "The following capture's numbers are only for information, and aren't settled, since one of its two states isn't counted as stable. At a charge of 0 the defect can capture an electron from the conduction-band bottom, which frees 5.49 eV. The atoms then move, by 3.4 amu^½ Å in mass-weighted distance, and give 1.42 eV to phonons, so the emission peaks at 4.07 eV. Of that relaxation, 0.37 eV is the correction for the cell's size, mostly for the ions' polarisation beyond it. The motion and its forces are only those within the cell. By the forces that set off that motion, the phonons' mean energy is 48 meV, and so the Huang–Rhys factor is 30. That makes the band 0.61 eV wide at half its height in the cold, and 0.72 eV at 300 K. The two states' parabolas cross 2.9 eV up, which is the classical barrier to capture without light. Any error in DD-RSH-CAM's gap passes into these energies. This capture is at the level (0/−1), 1.36 eV above the valence-band top and 5.49 eV below the conduction-band bottom. That isn't among the levels above, since the state at a charge of 0 misses being stable by 0.18 eV where it comes nearest."]}, "run_times": ["HSE06 single point, with a search for lower states, in our DFT code (72 atoms): 380 s on 8 vCPUs (AMD EPYC).", "HSE06 relaxation, with a search for lower states, in our DFT code, 4 runs (72 atoms): 234 to 1,853 s each on 8 vCPUs (AMD EPYC, Intel Xeon).", "HSE06 band edges of the host in our DFT code (12 atoms): 18 s on 16 vCPUs (AMD EPYC).", "HSE06 relaxation of the host's own cell in our DFT code (12 atoms): 77 s on 8 vCPUs (AMD EPYC).", "HSE06 band edges of the host in our DFT code (12 atoms): 34 s on 8 vCPUs (AMD EPYC).", "DD-RSH-CAM single point, with a search for lower states, in our DFT code (72 atoms): 658 s on 8 vCPUs (AMD EPYC).", "DD-RSH-CAM relaxation, with a search for lower states, in our DFT code, 4 runs (72 atoms): 457 to 2,432 s each on 8 vCPUs (AMD EPYC, Intel Xeon).", "DD-RSH-CAM band edges of the host in our DFT code (12 atoms): 44 s on 16 vCPUs (AMD EPYC).", "DD-RSH-CAM relaxation of the host's own cell in our DFT code (12 atoms): 110 s on 8 vCPUs (AMD EPYC).", "DD-RSH-CAM band edges of the host in our DFT code (12 atoms): 155 s on 8 vCPUs (Intel Xeon).", "HSE06 single point, with a search for lower states, in our DFT code (72 atoms): 14 s on one H200.", "DD-RSH-CAM single point, with a search for lower states, in our DFT code (72 atoms): 14 s on one H200.", "HSE06 single point of a reference in our DFT code, 2 runs (2 atoms): 30 to 61 s each on 8 vCPUs (AMD EPYC).", "r²SCAN single point, with a search for lower states, in our DFT code, 4 runs (72 atoms): 57 to 129 s each on 8 vCPUs (AMD EPYC).", "r²SCAN single point of a reference in our DFT code, 2 runs (2 atoms): 5 to 7 s each on 8 vCPUs (AMD EPYC)."]}